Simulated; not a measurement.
{"formula": "Ti3Nb3Si2", "space_group": "R32", "property": "electric field gradients and quadrupole couplings", "method": {"name": "r²SCAN", "program": "dft", "known_error": "In our tests on 74 crystals, none a known magnet or with a U, 83 quadrupole couplings lay typically 10% from the measured ones, but small ones can be far off, and in four salts with nearly degenerate d orbitals Fe's Mössbauer splittings were mostly 1.6 to 3 times too large."}, "notes": ["The gradients are for atoms at rest. Vzz is the tensor's principal value of largest size. A coupling is the size of eQVzz/h, for the isotope's tabulated quadrupole moment Q (Stone, IAEA, INDC(NDS)-0833, 2021).", "The gradients are those of the magnetic state, whose order, uneven filling of the orbitals or slight distortion can give a site a gradient or an asymmetry that the structure's symmetry forbids. Where it makes a site's atoms differ, the largest is given. An NQR line leaves out the hyperfine field of that order, which would split it."], "caution": "Some of these results are doubtful; see the notes after them.", "structure": {"cell": {"a": 7.131, "c": 8.748}, "sites": [["Ti", "9d", 0.7457, 0, 0], ["Nb", "9e", 0.2504, 0, 0.5], ["Si", "6c", 0, 0, 0.2531]], "relaxed_in": "r²SCAN", "starting_structure": "a guess, made by putting other elements into another crystal's structure, and relaxing or resizing it with learned potentials"}, "values": {"sites": {"Ti": {"Vzz_1e21_V_per_m2": 1.4, "asymmetry": 0.56, "isotope": "49Ti", "quadrupole_coupling_size_MHz": 8.39, "highest_NQR_line_MHz": 1.74}, "Nb": {"Vzz_1e21_V_per_m2": 14.9, "asymmetry": 0.08, "Vzz_axis": "towards a neighbouring Ti", "isotope": "93Nb", "quadrupole_coupling_size_MHz": 115, "highest_NQR_line_MHz": 19.2}, "Si": {"Vzz_1e21_V_per_m2": 0.14, "asymmetry": 0.0}}}, "ground_state": {"method": "r²SCAN", "program": "dft", "energy_above_hull_meV_per_atom": 96, "magnetic_order": "ferromagnetic", "kind_of_order_is_decided_in_this_method": false}, "notes_on_the_results": {"notes": ["Among the atoms of Nb, Vzz lies along 3 different directions.", "By Löwdin's projections, Nb's d orbitals hold 4.54 electrons, and dxy + dx²−y² − (dxz + dyz)/2 − dz² is −0.17, with z along the axis of Vzz. These counts move charge from anions to cations, so they compare only between sites with like neighbours, and to about 0.03 electron. A positive imbalance makes Vzz more positive, but uneven p orbitals, which aren't counted, often outweigh it.", "At Ti and Si, a coarser mesh of k-points may change the gradient by up to a quarter, or by 0.04 × 10²¹ V/m² where it is small.", "The remaining notes are on the crystal's structure and ground state.", "The magnetic order is undecided, since the lowest states are too close to rank with confidence. DFT often gives a metal weak moments that the real one lacks, so this one's may not be real."]}, "run_times": {"this_property": ["r²SCAN single point with electric field gradients, 2 runs (8 atoms, spin-polarised): 63 s (3,456 k-points) and 79 s (1,458 k-points) on 16 vCPUs.", "r²SCAN single point (8 atoms, 864 k-points, spin-polarised): 53 s on 16 vCPUs (Intel Xeon).", "Together these used 52 vCPU-minutes."]}}